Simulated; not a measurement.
{"formula": "Ba3YPtRuO9", "space_group": "C2/m", "property": "Mössbauer parameters", "of": {"nucleus": "99Ru"}, "method": {"name": "r²SCAN", "program": "dft", "known_error": "In our tests its isomer shifts missed 11 measured ones by 0.06 mm/s on average, of a range of 1.9."}, "notes": ["The parameters are for atoms at rest. Velocities are for the γ ray of 89.4 keV. The coupling is eQVzz, for the excited level's tabulated quadrupole moment Q of +231 mb (Stone, IAEA, INDC(NDS)-0833, 2021).", "The hyperfine field rests on the calculated magnetic order, leaves out its orbital and dipolar parts, which can be as large, and isn't given as a value. In our tests on two oxides, with parallel spins, it was 0.9 and 2.9 times the measured one.", "The isomer shift is against Ru metal, from the density at the nucleus by a straight line that is fitted to the measured shifts of 11 sites. Four of those are complex ions, which we calculated in salts of our own choice. We haven't compared this nucleus's calculated couplings with measured ones.", "Spin–orbit coupling is left out, which can move the gradients at and beside Pt. In our tests it moved some heavy elements' by next to nothing, and Bi's in Bi₂Se₃ by over half.", "The gradients are those of the magnetic state, whose order, uneven filling of the orbitals or slight distortion can give a site a gradient or an asymmetry that the structure's symmetry forbids.", "The gradient at Ru depends on how its open d shell is filled, which spin–orbit coupling, left out here, can change. In our tests on four salts of Fe with nearly degenerate d orbitals, the splittings were mostly 1.6 to 3 times too large.", "The remaining notes are on the crystal's structure and ground state.", "With spin–orbit coupling a gap in r²SCAN is usually too narrow, so it needn't be nearer the real one than the gap without.", "The magnetic orders were compared without spin–orbit coupling, which is strong on Ru, and can change which is lowest.", "r²SCAN can choose the wrong magnetic order, or give one to a crystal that really has none."], "caution": "The crystal's structure or ground state is in some doubt; see the notes after the results.", "values": {"sites": {"Ru": {"isomer_shift_mm_per_s": 0.04, "quadrupole_coupling_mm_per_s": -0.04, "Vzz_1e21_V_per_m2": -0.56, "asymmetry": 0.48, "Vzz_axis": "at 49° to its shortest bond (to O)", "contact_hyperfine_field_T": null}}}, "structure": {"cell": {"a": 10.204, "b": 5.895, "c": 14.769, "beta": 91.3}, "sites": [["Ba", "4i", 0.0027, 0, 0.242], ["Ba", "4i", 0.3303, 0, 0.3988], ["Ba", "4i", 0.3365, 0, 0.0847], ["Y", "2a", 0, 0, 0], ["Y", "2c", 0, 0, 0.5], ["Pt", "4i", 0.3282, 0, 0.8365], ["Ru", "4i", 0.3394, 0, 0.656], ["O", "4i", 0.1658, 0, 0.9079], ["O", "4i", 0.1904, 0, 0.5752], ["O", "4i", 0.4841, 0, 0.7517], ["O", "8j", 0.075, 0.2634, 0.4088], ["O", "8j", 0.096, 0.2622, 0.0834], ["O", "8j", 0.2424, 0.2746, 0.2592]], "relaxed_in": "r²SCAN", "starting_structure": "a calculated one from the Materials Project"}, "ground_state": {"method": "r²SCAN", "program": "dft", "energy_above_hull_meV_per_atom": 8, "magnetic_order": "antiferromagnetic"}, "notes_on_the_results": {"notes": ["At Ru the calculation gives a contact hyperfine field of size 47.0 T.", "By Löwdin's projections, Ru's d orbitals hold 6.01 electrons, and dxy + dx²−y² − (dxz + dyz)/2 − dz² is 0.00, with z along the axis of Vzz. These counts move charge from anions to cations, so they compare only between sites with like neighbours, and to about 0.03 electron. A positive imbalance makes Vzz more positive, but uneven p orbitals, which aren't counted, often outweigh it.", "The remaining notes are on the crystal's structure and ground state.", "The crystal's relaxation began in space group P-3m1 with 30 atoms in the primitive cell, and didn't keep that symmetry.", "The ground state's band edges weren't searched for again with spin–orbit coupling, so its gap with that may be too wide.", "Without a U, the gap in r²SCAN of a compound with moments on an open d shell can be several times too narrow."]}, "run_times": {"this_property": ["r²SCAN single point with electric field gradients (60 atoms, 48 k-points, spin-polarised): 2.4 min on 16 vCPUs (AMD EPYC).", "r²SCAN single point (60 atoms, 48 k-points, spin-polarised): 3.1 min on 16 vCPUs (AMD EPYC).", "Together these used 87 vCPU-minutes."]}}